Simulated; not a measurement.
{"formula": "Bi4GeTe7", "space_group": "P-3m1", "property": "the band gap in LAK, TASK, mTASK or HLE17, semilocal stand-ins for a hybrid", "method": {"name": "a meta-GGA made for gaps, starting from the crystal as relaxed in r²SCAN+rVV10", "program": "VASP 6.6.1", "settings": {"functional": "TASK"}, "run_in": "TASK", "in_general": "Each meta-GGA is self-consistent on the ground state's structure and magnetic order, without spin–orbit coupling. Against measured gaps, our mean signed errors for s–p semiconductors and for insulators over 4.5 eV were: TASK +0.1 and −0.5 eV, mTASK +0.4 and +0.5, LAK −0.2 and −2.4, HLE17 −0.3 and −1.7, and r²SCAN −0.6 and −2.5. All were low for oxides with empty d shells, and TASK averaged −0.7 in oxides and fluorides. VASP gives the levels, and our own scripts find the band edges. Any check in GPAW calls Libxc through a wrapper of our own for LAK and HLE17, and makes some of its PAW files afresh.", "caveats": ["With Tl, Pb or Bi, TASK's gaps lay 0.9 eV over the measured ones on average in our 15 tests, partly for want of spin–orbit coupling.", "The real crystal has Ge and Bi partly mixed. This is an ordered model of it."]}, "notes": ["With Tl, Pb or Bi, TASK's gaps lay 0.9 eV over the measured ones on average in our 15 tests, partly for want of spin–orbit coupling."], "structure": {"cell": {"a": 4.359, "c": 24.436}, "sites": [["Bi", "2d", "1/3", "2/3", 0.1523], ["Bi", "2d", "1/3", "2/3", 0.4159], ["Ge", "1a", 0, 0, 0], ["Te", "1b", 0, 0, 0.5], ["Te", "2c", 0, 0, 0.2231], ["Te", "2d", "1/3", "2/3", 0.6549], ["Te", "2d", "1/3", "2/3", 0.9329]], "relaxed_in": "r²SCAN+rVV10", "starting_structure": "a calculated one from the Materials Project"}, "values": {"band_gap_in_TASK_in_eV": 1.12, "excess_of_the_least_direct_gap_over_the_band_gap_in_TASK_in_eV": 0}, "notes_on_the_results": {"notes": ["Band gap in TASK, by VASP, on the structure that r²SCAN+rVV10 gave: 1.12 eV, direct, at A.", "Band gap in r²SCAN+rVV10 itself, by our DFT code in the ground state: 0.79 eV, direct, at A."]}, "run_times": {"this_calculation": ["VASP, TASK ground state and band-edge search (12 atoms, 98 k-points): 10 min on 16 vCPUs (AMD EPYC)."]}}